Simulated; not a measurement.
{"formula": "Fe2PoCl8", "space_group": "C2/m", "property": "refractive index and optical absorption", "method": {"name": "r²SCAN+U+rVV10 by independent particles, moved to HSE06's gap, without excitons, local fields, phonons or spin–orbit coupling", "program": "dft", "known_error": "In our test on PbTe, whose gap spin–orbit coupling nearly closes, this method falsely made it a solar cell of 28% efficiency."}, "notes": ["In a magnet one shift for all transitions is crude, and those within an ion's own shell, which colour many such crystals, are missing. Local fields would lower the index and the absorption most for light polarised perpendicular to its chains. If p, d or f levels of Po form a band edge, spin–orbit coupling mixes them, which can brighten a weak or forbidden transition, though not one that parity forbids, and can shrink the spread between polarisations.", "The onsets share the error of HSE06's gap. In our tests on 44 magnetic insulators of 3d metals, HSE06 missed the measured gap, mostly an edge of absorption, by 0.7 eV on average, and was usually too wide.", "The remaining notes are on the crystal's structure and ground state.", "Nearly all the compounds of Po from which the hull is built are copies of like elements' compounds, so a missing competing phase is likelier than usual.", "Without spin–orbit coupling, the gap in r²SCAN+U+rVV10 of a compound of Pb, Bi or Po can be far wider than the real one, as it is in PbTe and Bi₂Te₃.", "With spin–orbit coupling a gap in r²SCAN+U+rVV10 is usually too narrow, so it needn't be nearer the real one than the gap without.", "r²SCAN+U+rVV10 can choose the wrong magnetic order, or give one to a crystal that really has none."], "caution": "Some of these results are doubtful; see the notes after them.", "values": {"refractive_index_at_long_wavelengths": 2.06, "electronic_permittivity": 4.23, "refractive_index_at_589_nm": 2.2, "refractive_index_at_589_nm_by_polarisation": {"along b": 2.07, "at 12° from a": 2.22, "at 13° from c": 2.29}, "birefringence_at_long_wavelengths": 0.147, "birefringence_at_589_nm": 0.22, "abbe_number": null, "onset_of_direct_absorption_at_1_per_μm_eV": 2.49, "onset_above_band_gap_eV": 0.09, "onset_of_direct_absorption_at_10_per_μm_eV": 3.4, "direct_absorption_at_589_nm_per_μm": 0, "efficiency_of_an_ideal_solar_cell_0.5_μm_thick_by_direct_absorption_percent": 11.5}, "structure": {"cell": {"a": 13.237, "b": 7.198, "c": 6.238, "beta": 91.51}, "sites": [["Fe", "4i", 0.1842, 0, 0.5892], ["Po", "2a", 0, 0, 0], ["Cl", "4i", 0.1748, 0, 0.2144], ["Cl", "4i", 0.34, 0, 0.7143], ["Cl", "8j", 0.0799, 0.2405, 0.7391]], "relaxed_in": "r²SCAN+U+rVV10 (U = 2.5 eV on Fe)", "starting_structure": "a guess, made by putting other elements into another crystal's structure, with its cell estimated from like compounds, by learned potentials and a fit to DFT's volumes"}, "ground_state": {"method": "r²SCAN+U+rVV10", "program": "dft", "energy_above_hull_meV_per_atom": 120, "magnetic_order": "antiferromagnetic"}, "notes_on_the_results": {"notes": ["Spin–orbit coupling takes much of r²SCAN+U+rVV10's gap, so this spectrum, which lacks it, may be far from the real one.", "Every transition is moved up by 0.38 eV, which makes the least direct gap 2.47 eV, as in HSE06. The band gap in HSE06 is 2.40 eV, and without phonons nothing is absorbed between the two.", "The transition across r²SCAN+U+rVV10's least direct gap is weak: its Kane energy 2|p|²/m is 0.20 eV, as a mean over polarisations. The first transition at that point whose mean Kane energy is 1 eV or more lies 1.67 eV higher.", "Some polarisation reaches 1 per μm at 2.47 eV, and at 2.84 eV all of them do, a spread of 0.37 eV. The first polarisation lies at 20° from c and the last at 31° from a, 77° apart.", "Up to 9 eV, the mean ε₂, smoothed by 0.1 eV, has peaks of 0.69 at 2.9 eV, 3.9 at 4.1 eV, 4.7 at 4.9 eV and 5.0 at 6.0 eV.", "The mean index rises by 0.2049 from 656 to 486 nm, for an Abbe number of 5.8, which doesn't count, since the crystal absorbs at or near those wavelengths.", "Sunlight (AM1.5G) offers 7.5 mA/cm² above the band gap of 2.40 eV, of which a film 500 nm thick on a mirror, with no reflection at its front, absorbs 6.0 by direct transitions. With only the radiative loss of a perfect absorber with that gap, a film's efficiency would be 11.5%.", "Spin–orbit coupling, which is left out, narrows the band gap by an estimated 0.90 eV, and may move the onsets by as much. The absorption at 589 nm could then be much stronger. A solar cell's efficiency could be far from this one.", "The remaining notes are on the crystal's structure and ground state.", "The crystal's relaxation moved far from the starting structure."]}, "run_times": {"this_property": ["HSE06 single point with band energies, 2 runs (22 atoms, 18 k-points, bands at 4 k-points, spin-polarised): 62 to 72 s each on 32 vCPUs (Intel Xeon).", "PBEsol+U single point, 2 runs (22 atoms, 9 k-points, spin-polarised): 28 to 62 s each on 4 vCPUs (Intel Xeon).", "PBEsol+U search for the lowest filling of the orbitals (22 atoms, 9 k-points, spin-polarised, light settings): 73 s on 4 vCPUs (Intel Xeon).", "r²SCAN+U+rVV10 single point with independent-particle optics, 2 runs (22 atoms, 72 k-points, spin-polarised): 2.1 min (1 k-point for the optics, 60 empty bands) and 48 min (126 empty bands, k·p interpolation between the k-points) on 16 vCPUs (Intel Xeon).", "Together these used 15 vCPU-hours."]}}